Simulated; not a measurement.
{"formula": "MgPtF6", "space_group": "C2/m", "property": "relaxed structure and formation energy", "method": {"name": "r²SCAN+rVV10", "program": "our DFT code", "known_error": "On layered crystals in our tests, it missed measured formation enthalpies by 0.08 eV per atom and volumes by 1.9% on average; but in 131 F-rich crystals, r²SCAN+rVV10, mostly without a U, made every volume smaller than the measured one, by 6% on average. Its competing phases and elements may have used any of our builds. Put on one zero, their energies agreed within 0.13 meV per atom in nine of ten, but about one magnetic run in fifty ended in another state."}, "notes": ["A learned potential took the relaxation's first steps, and DFT finished it. No distortion of lower symmetry was looked for, except any that an order of spins or orbitals brings, so the crystal may be unstable against one.", "The values with spin–orbit coupling rest on a further run, with no atom moved. All the others leave it out. In our tests on six compounds, our DFT code and VASP differed by 0.01 eV per atom on average in the coupling's effect on the formation energy.", "The hull is built from a list of measured and predicted phases of these elements, in the same method. Most of those were relaxed by a learned potential and then loosely by DFT, which in a few left the potential's cell as it was.", "In our tests the cohesive energies of 22 transition metals missed by 0.4 eV per atom on average, and a compound carries its elements' errors in proportion.", "A label such as F1 counts that element's sites, in the structure's order.", "The formation energy is relative to hcp Mg, fcc Pt and F₂ molecules.", "In our tests on compounds of Rh, Ir, Pd, Pt or Au with oxygen or a halogen, the gap in r²SCAN+rVV10 was typically 30 to 50% narrower than HSE06's, which may itself be too wide."], "caution": "Some of these results are doubtful; see the notes after them.", "values": {"formation_energy_eV_per_atom": -2.395, "energy_above_hull_meV_per_atom": 51, "cohesive_energy_eV_per_atom": 4.05, "band_gap_eV": 2.91, "gap_is_direct": false, "least_direct_gap_eV": 3.02, "density_g_per_cm3": 5.68, "volume_Å3_per_atom": 12.18, "magnetic_order": "none", "formation_energy_with_spin_orbit_eV_per_atom": -2.414, "band_gap_with_spin_orbit_eV": 2.85, "least_direct_gap_with_spin_orbit_eV": 2.95, "dimensions_of_bonding": 2, "is_polar": false, "nearest_neighbours_Å": {"Pt–F": 1.93, "Mg–F": 1.95}, "neighbours": {"Mg": "6 F (2 at 1.95 and 4 at 2.01 Å) [MgF₆ octahedron, angles 77 to 103°]", "Pt": "6 F (2 at 1.93 and 4 at 1.95 Å) [PtF₆ octahedron, angles 80 to 100°]", "F1": "1 Pt at 1.93 Å and 1 Mg at 1.95 Å", "F2": "1 Pt at 1.95 Å and 1 Mg at 2.01 Å"}, "shortest_distances_of_other_pairs_Å": {"Mg–Pt": 3.07}, "lowest_mixture_of_other_formulas": [{"formula": "PtF4", "space_group": "Fdd2", "share_of_atoms": 0.625, "formation_energy_eV_per_atom": -1.458, "structure_is_from": "the Materials Project"}, {"formula": "MgF2", "space_group": "P4_2/mnm", "share_of_atoms": 0.375, "formation_energy_eV_per_atom": -3.872, "structure_is_from": "the Materials Project"}], "energy_above_that_mixture_meV_per_atom": -31}, "structure": {"cell": {"a": 4.947, "b": 8.172, "c": 4.953, "beta": 103.25}, "sites": [["Mg", "2a", 0, 0, 0], ["Pt", "2d", 0, 0.5, 0.5], ["F", "4i", 0.2455, 0, 0.7429], ["F", "8j", 0.2391, 0.3472, 0.7475]], "relaxed_in": "r²SCAN+rVV10", "before_relaxation": {"source": "a calculated one from the Alexandria database", "space_group": "C2/m", "cell": {"a": 5.039, "b": 8.951, "c": 5.044, "beta": 103.37}, "sites": [["Mg", "2a", 0, 0, 0], ["Pt", "2d", 0, 0.5, 0.5], ["F", "4i", 0.2478, 0, 0.7439], ["F", "8j", 0.2402, 0.3586, 0.7468]]}}, "notes_on_the_results": {"notes": ["Through its 6 F, Mg shares edges with 2 Pt, and corners with 2 Pt. Through its 6 F, Pt shares edges with 2 Mg, and corners with 2 Mg.", "The strongest bonds, judged by their lengths, form layers, and the shortest contact between those is F–F at 2.84 Å.", "The crystal lies 51 meV per atom above another structure of this formula, one built by analogy with a form of MgPdF₆, in space group R-3. That structure has a formation energy of −2.446 eV per atom and 11.9 Å³ per atom, and is listed with 8 atoms in its primitive cell. On its own mesh of k-points, that structure's gap is 3.1 eV in r²SCAN+rVV10.", "No moments survive from a start with parallel spins.", "The band gap is indirect, from the zone-boundary point k = (0.5, 0.5, −0.5) to the zone-boundary point k = (0, 1, 0.5). The least direct gap lies at the zone-boundary point k = (0.5, 0.5, −0.5). Here k is in the reciprocal axes of the conventional cell."]}, "run_times": {"relaxation_and_ground_state": ["The learned potential PET-MAD, first guess at the structure, which DFT may not use (8 atoms): 17 s on 4 vCPUs (AMD EPYC).", "Our DFT code, r²SCAN+rVV10 single point, 2 runs (8 atoms): 5 s (4×4×4 k-mesh) and 9 s (96 k-points, spin-polarised) on 4 vCPUs (AMD EPYC).", "Our DFT code, r²SCAN+rVV10 relaxation (8 atoms, 96 k-points, 8 steps): 19 s on 4 vCPUs (AMD EPYC).", "Our DFT code, r²SCAN+rVV10 relaxation (8 atoms, 378 k-points, 2 steps): 8 s on 16 vCPUs (AMD EPYC).", "Our DFT code, r²SCAN+rVV10 single point with band energies (8 atoms, 96 k-points, bands at 195 k-points): 6 s on 16 vCPUs (AMD EPYC).", "Our DFT code, r²SCAN+rVV10 single point with band energies, 2 runs (8 atoms, 96 k-points): 6 s (bands at 15 k-points) and 9 s (bands at 53 k-points) on 4 vCPUs (AMD EPYC).", "Our DFT code, r²SCAN+rVV10+SOC single point with band energies (8 atoms, 4×4×4 k-mesh, bands at 11 k-points): 5 s on 16 vCPUs (AMD EPYC).", "Together these used 9.4 vCPU-minutes."]}}